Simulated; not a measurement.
{"formula": "Zr9Mo4Si", "space_group": "P6_3/mmc", "property": "electric field gradients and quadrupole couplings", "method": {"name": "r²SCAN", "program": "dft", "known_error": "In our tests on 74 crystals, 83 quadrupole couplings of various elements lay typically 10% from the measured ones, and within 25% four times in five, though small ones can be far off."}, "notes": ["The gradients are for atoms at rest. Vzz is the tensor's principal value of largest size. A coupling is the size of eQVzz/h, for the isotope's tabulated quadrupole moment Q (Stone, IAEA, INDC(NDS)-0833, 2021). A site's number counts its element's sites in the structure's order."], "caution": "Some of these results are doubtful; see the notes after them.", "structure": {"cell": {"a": 8.726, "c": 8.768}, "sites": [["Zr", "6h", 0.5372, 0.0744, 0.25], ["Zr", "12k", 0.1974, 0.3948, 0.0448], ["Mo", "2a", 0, 0, 0], ["Mo", "6h", 0.8923, 0.7846, 0.25], ["Si", "2c", "1/3", "2/3", 0.25]], "relaxed_in": "r²SCAN", "starting_structure": "a guess, made by putting other elements into another crystal's structure, and relaxing or resizing it with learned potentials"}, "values": {"sites": {"Zr1": {"Vzz_1e21_V_per_m2": -8.79, "asymmetry": 0.34, "isotope": "91Zr", "quadrupole_coupling_size_MHz": 37.4, "highest_NQR_line_MHz": 11.0}, "Zr2": {"Vzz_1e21_V_per_m2": -6.41, "asymmetry": 0.95, "isotope": "91Zr", "quadrupole_coupling_size_MHz": 27.3, "highest_NQR_line_MHz": 7.27}, "Mo1": {"Vzz_1e21_V_per_m2": 4.32, "asymmetry": 0.0, "Vzz_axis": "along c", "isotope": "95Mo", "quadrupole_coupling_size_MHz": 2.3, "highest_NQR_line_MHz": 0.689}, "Mo2": {"Vzz_1e21_V_per_m2": 3.42, "asymmetry": 0.85, "Vzz_axis": "at right angles to c", "isotope": "95Mo", "quadrupole_coupling_size_MHz": 1.82, "highest_NQR_line_MHz": 0.493}, "Si": {"Vzz_1e21_V_per_m2": -1.84, "asymmetry": 0.0}}}, "ground_state": {"method": "r²SCAN", "program": "dft", "energy_above_hull_meV_per_atom": 44, "magnetic_order": "none"}, "notes_on_the_results": {"notes": ["At Mo1, a coarser mesh of k-points changes the gradient by 6%.", "By Löwdin's projections, Mo1's d orbitals hold 5.35 electrons, and dxy + dx²−y² − (dxz + dyz)/2 − dz² is −0.06, with z along the axis of Vzz; Mo2's d orbitals hold 5.37 electrons, and dxy + dx²−y² − (dxz + dyz)/2 − dz² is −0.02, with z along the axis of Vzz. These counts move charge from anions to cations, so they compare only between sites with like neighbours, and to about 0.03 electron. A positive imbalance makes Vzz more positive, but uneven p orbitals, which aren't counted, often outweigh it.", "At Zr1, Zr2 and Si, a coarser mesh of k-points may change the gradient by up to a quarter, or by 0.04 × 10²¹ V/m² where it is small.", "Where the asymmetry is near 1, Vzz's sign and axis say little."]}, "run_times": {"this_property": ["r²SCAN single point with electric field gradients, 2 runs (28 atoms): 18 s (5×5×5 k-mesh) and 26 s (6×6×6 k-mesh) on 16 vCPUs.", "r²SCAN single point (28 atoms, 6×6×6 k-mesh): 44 s on 16 vCPUs (Intel Xeon).", "Together these used 23 vCPU-minutes."]}}